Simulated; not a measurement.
{"formula": "V3WFe2", "space_group": "Cmmm", "property": "magnetocrystalline anisotropy and orbital moments", "method": {"name": "r²SCAN with spin–orbit coupling, in the projected form, by second variation, summed by tetrahedra, without the spins' canting", "program": "dft", "known_error": "On 20 ferromagnetic metals in our tests, given their measured structures and orders, it had the measured easy direction for 16 and the anisotropy constant within a factor of two for 10, but another order can reverse its sign. r²SCAN has no unique form for spins that can tilt. On 60 random magnets with small cells, in the DFT code but with smearing, older PAW data and coarser k-meshes, the spin–orbit part in its multicollinear form, which we trust less, differed from the projected form's by a median of 21%, and had the other sign for 6."}, "notes": ["The anisotropy field is 2K/M, the magnetic hardness is √(K/μ₀M²), and the bound on the energy product is for a coercivity as large as that field.", "With so heavy an element, second variation can be a third off a self-consistent result.", "The anisotropy is for 0 K, and includes the dipolar energy. We haven't tested the orbital moments against measurements.", "The remaining notes are on the crystal's structure and ground state.", "r²SCAN puts the magnetic metals Cr, Fe and Co too low in energy beside many of their compounds, so one that has been made can seem unstable, most of all where that element is among its competing phases.", "r²SCAN can give a metal moments that are too large, or that the real one lacks, and can choose the wrong order."], "structure": {"cell": {"a": 4.234, "b": 12.687, "c": 5.931}, "sites": [["V", "4k", 0, 0, 0.2564], ["V", "8n", 0, 0.3346, 0.2554], ["W", "4i", 0, 0.1642, 0], ["Fe", "2b", 0.5, 0, 0], ["Fe", "2c", 0.5, 0, 0.5], ["Fe", "4j", 0, 0.1666, 0.5]], "relaxed_in": "r²SCAN", "starting_structure": "a guess, made by putting other elements into a known structure and scaling its cell"}, "values": {"anisotropy_constant_MJ_per_m3": 0.29, "anisotropy_energy_meV_per_magnetic_atom": 0.029, "easy_axis": "b", "hard_axis": "c", "direction_is_clear_of_the_k_point_error": true, "anisotropy_field_T": 3.3, "magnetic_hardness_parameter": 2.76, "bound_on_the_energy_product_kJ_per_m3": 10, "spin_magnetisation_T": 0.22, "orbital_moments_μB": {"spins along b": {"V1": -0.028, "V2": -0.048, "W": -0.013, "Fe1": 0.056, "Fe2": 0.044, "Fe3": 0.058}, "spins along a": {"V1": -0.05, "V2": -0.038, "W": -0.014, "Fe1": 0.057, "Fe2": 0.047, "Fe3": 0.057}}}, "ground_state": {"method": "r²SCAN", "program": "dft", "energy_above_hull_meV_per_atom": 61, "magnetic_order": "ferrimagnetic"}, "notes_on_the_results": {"notes": ["In the calculated order, spins are opposed in all of the Fe2–V2 pairs at 2.55 Å and in all of the Fe3–V1 pairs at 2.56 Å. An element's sites are numbered as they come in the structure. The real crystal's pattern can be another.", "Spin–orbit coupling is added to the collinear state by second variation. In r²SCAN the spin moments within atomic spheres are V1 −1.06, V2 −1.00, W 0.39, Fe1 2.54, Fe2 2.37, Fe3 2.45 μB. The magnetic atoms are taken to be those of V1, V2, Fe1, Fe2 and Fe3.", "The easiest direction is b. Spins along a cost 0.0287 meV per magnetic atom more, and along c, the hardest, 0.1021. The barrier between the first two is K = 0.289 MJ/m³, to within about 0.079 from the k-points and how they are summed.", "In meV per magnetic atom, the energy along a less that along b is made of +0.0170 from spin–orbit coupling in second variation with smearing, +0.0121 from removing the smearing and −0.0004 from the dipolar fields between the atoms (without a sample's shape). Half the change in each element's spin–orbit energy is V −0.0011, W −0.0045, Fe +0.0061. That splits what two elements cause together equally between them, and would add up to the first part if second order were exact. Here the shares add up to +0.0005, which is far from it, so they are at best a rough guide to which element causes the anisotropy.", "Orbital moments are means over a site's atoms, projected on orthogonalised (Löwdin) atomic orbitals, in second variation, and positive where parallel to the atom's spin.", "The dipolar part is summed over the spin density of the run without spin–orbit coupling. It leaves out each atom's field on itself, taking an atom to be all the points that lie nearest to it.", "In its projected form, r²SCAN sees the spin density only along the direction that is being tested, so a tilt of the spins away from that direction has no exchange field. Symmetry lets the spins cant when they lie along some of these directions. The projected form leaves out the energy of that canting, which can exceed the whole anisotropy, and reverse its sign.", "The finest k-mesh has 8,100 points. The directions' energies are summed on it by tetrahedra, which have no smearing but converge more slowly with the k-mesh. The density, the spin and orbital moments and the elements' shares have a Gaussian smearing of 0.1 eV. The PAW data and the cutoff, of 561 eV, are the defaults of the DFT code."]}, "run_times": {"this_property": ["r²SCAN single point (12 atoms, 300 k-points, spin-polarised): 29 s on 8 vCPUs (Intel Xeon).", "NumPy and SciPy, dipolar sum over the spin density: 6 s on 8 vCPUs (Intel Xeon).", "r²SCAN single point with force-theorem magnetic anisotropy, continued from the converged state, 2 runs (12 atoms, 300 k-points, spin-polarised): 4.9 min (2,400-point k-mesh for the non-self-consistent bands) and 12 min (8,100-point k-mesh for the non-self-consistent bands) on 8 vCPUs (Intel Xeon).", "Together these used 2.3 vCPU-hours."]}}